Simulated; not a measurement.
{"step": "Si–H + H in a bond of the channel → bare Si + H₂, in a cell of charge +1", "site": "a dangling bond on Si, backed by two Ge and one Si", "place": "0.6 Å into the Si₀.₇₅Ge₀.₂₅ from interface 4, the lower (001) face of Si₀.₇₅Ge₀.₂₅ under SiO₂", "stack": "HfO₂/SiO₂ on Si₀.₇₅Ge₀.₂₅(001)", "series": ["H that takes the H off one passivated site (at H116, a dangling bond on Si, backed by two Ge and one Si) in a stack of HfO₂/SiO₂ on Si₀.₇₅Ge₀.₂₅(001), by that H", "the step X–H + H in a bond of the channel → bare X + H₂, in a cell of charge +1 (X is the site's own atom), at the dangling bonds in a stack of HfO₂/SiO₂ on Si₀.₇₅Ge₀.₂₅(001)", "X–H + H in a bond of the channel → bare X + H₂, in a cell of charge +1 (X is the site's own atom), at the dangling bond that H116 leaves in a stack of HfO₂/SiO₂ on Si(001), and in stacks of the same bonding, by the channel's share of Ge"], "model": "The clean cell has 289 atoms and is 10.9 × 10.9 Å in the plane. It repeats 16 Å of Si₀.₇₅Ge₀.₂₅, 6 Å of amorphous SiO₂, 10 Å of amorphous HfO₂ and 6 Å of amorphous SiO₂, with no vacuum. The cell is a periodic stack of 16 Å of Si₀.₇₅Ge₀.₂₅(001), at Si's r²SCAN lattice in the plane, and 10 Å of amorphous HfO₂, of about 9.5 g/cm³, with 6 Å of amorphous SiO₂ between them on each side. The alloy is ordered, and its outermost plane on each face is all Si. The channel's two faces have 24 Si–O and 4 Si–H bonds, and 2 Si–Si between their own atoms. The film has just enough oxygen to close every shell. The learned potentials NEP89 and PET-MAD melted the film and cooled it over about 160 ps, with restraints that kept the faces' chosen bonds, the layers and a small dipole, and kept it from crystallising. It was chosen from several such quenches for a clean gap and a weak field in the channel, in r²SCAN, as HfO₂/SiO₂ on Si(001), whose elements were then changed. r²SCAN made and undid 12 defects in it, to let it settle, and relaxed its atoms and its period. A real interface has many local structures, and this is only one model.", "method": "Plane-wave PAW DFT in our DFT code, with waves that fade out about a cutoff of 510 eV and end at 561, the one k-point (¼, ¼, ¼) and 0.01 eV of Gaussian smearing. A model of springs sketched routes for this step, with its possible partners and the sides from which they meet. A learned potential followed those, and proposed 2 routes. The meta-GGA r²SCAN took a single point at each one's top, and relaxed the ends of each, with all atoms free in a fixed lattice. It ran a climbing-image nudged elastic band of five inner images on 1 of them. The screened hybrid HSE06 then relaxed that route's ends and band again. The values in the double range-separated hybrid HISS are single points on HSE06's structures. A charge's periodic images are removed by this study's own solution of Komsa and Pasquarello's model for layered dielectrics. A band edge is the bulk's in the same functional, lined up by the potential in its layer. Every functional's start, top and end were solved with a search for lower electronic states. This is one step at one site of one model, and another mechanism can be lower. The energies have no vibrations, tunnelling or temperature.", "known_errors": "Against 10 measured activation energies of H₂'s reaction with dangling bonds and of the H's loss, with zero-point terms, HSE06 was 0.35 eV off on average (16% of their size). That missed our marks, but beat predicting no change between like cases. The others' mean misses were: HISS 0.36 eV (17%), r²SCAN 0.39 eV (18%). At the Si and Ge of a channel, its barriers counted from H₂ in the gas were on average 0.33 eV too low (21%), and its energies to free an H atom 0.48 eV too high (18%). Some of the measured barriers count from H₂ dissolved in the oxide, which could move that first error by 0.1 eV (6%) either way. Those are all in Si, SiGe, SiC or SiO₂, and no other material's, passivant's or step's energy was checked. This stack's HSE06 barrier for holes from amorphous HfO₂ into amorphous SiO₂, as a mean over its interfaces, is 0.54 eV (53%) under the median of 2 laboratories' measurements. In 162 cases drawn at random, a wider search from another seed found a top over 0.1 eV lower in r²SCAN for 11, by up to 1.05 eV (65% of its barrier). In 124 cases, VASP's r²SCAN barrier on the same structures differed by 0.01 eV on average (0.9%). A site alone was relaxed once from the clean stack's structure, with no search for lower forms. ", "notes": ["In HSE06 the program warned that an end may lie above its minimum, which would make the barrier from it too low.", "In HSE06 the path dips at least 0.07 eV under its end on that side of the top, so the barrier from that dip is higher.", "In r²SCAN the end is lower with more unpaired spins than the path had, and has that state's energy, without a relaxation of its own."], "conventions": "The reaction energy is the end's less the start's. Each is this route's own local minimum, with the reactants or the products side by side, and their lowest form can lie well under it. Atoms keep their numbers in the clean stack, but for added ones and the site's own H, which follow those, and z runs across the layers. Each near atom is given in one periodic image, so a bond may cross the cell's edge. An IAO charge is an atom's charge in our DFT code's intrinsic atomic orbitals. This thin cell's gap is wider than the bulk's, so it can hold a carrier on atoms that it would leave in a thick layer.", "bonds_in_HSE06": {"broken": ["Si6–H290", "Si6–H291", "Ge16–H291"], "formed": ["Si6–Ge16", "H290–H291"]}, "barrier_eV": {"HSE06": 0.77, "HISS": 0.88, "r²SCAN": 0.77}, "reverse_barrier_eV": {"HSE06": 0.2, "HISS": 0.23, "r²SCAN": 0.38}, "reaction_energy_eV": {"HSE06": 0.57, "HISS": 0.65, "r²SCAN": 0.38}, "eV over the neutral dangling bond alone, H₂ in the gas and a hole at the valence edge of Si₀.₇₅Ge₀.₂₅": {"start": {"HSE06": -0.04, "HISS": -0.23, "r²SCAN": 0.19}, "top": {"HSE06": 0.74, "HISS": 0.66, "r²SCAN": 0.96}, "end": {"HSE06": 0.54, "HISS": 0.42, "r²SCAN": 0.58}}, "agreement_of_the_functionals": {"spread_of_the_barrier": "0.11 eV, or 14% of HSE06's barrier", "all_give_the_reaction_energy_one_sign": true}, "paths": {"HSE06": {"distance_along_it_angstrom": [0.0, 0.04, 1.09, 1.68, 1.87, 2.82, 3.65], "uncorrected_energy_eV": [0.0, 0.0, 0.76, 0.53, 0.5, 0.57, 0.57], "lengths_angstrom": {"Si6–Ge16": [2.91, 2.91, 2.48, 2.36, 2.35, 2.33, 2.31], "Si6–H290": [1.47, 1.47, 1.58, 1.78, 1.79, 2.01, 2.54], "Si6–H291": [1.57, 1.57, 1.61, 1.76, 1.78, 2.07, 2.69], "Ge16–H291": [1.73, 1.73, 2.13, 2.7, 2.83, 3.1, 3.31], "Si24–H291": [3.48, 3.48, 3.73, 4.17, 4.3, 4.32, 4.23], "H290–H291": [2.13, 2.13, 1.07, 0.82, 0.81, 0.77, 0.75]}}, "r²SCAN": {"distance_along_it_angstrom": [0.0, 0.57, 1.24, 1.91, 2.49, 3.2, 3.85], "uncorrected_energy_eV": [0.0, 0.14, 0.75, 0.55, 0.56, 0.57, 0.51], "lengths_angstrom": {"Si6–Ge16": [2.94, 2.7, 2.47, 2.35, 2.34, 2.33, 2.32], "Si6–H290": [1.47, 1.47, 1.58, 1.79, 1.91, 2.3, 2.64], "Si6–H291": [1.57, 1.63, 1.61, 1.78, 1.94, 2.36, 2.72], "Ge16–H291": [1.74, 1.72, 2.17, 2.8, 3.01, 3.25, 3.34], "Si24–H291": [3.5, 3.39, 3.75, 4.27, 4.35, 4.37, 4.24], "H290–H291": [2.15, 1.84, 1.07, 0.81, 0.79, 0.76, 0.75]}}}, "hydrogen's_vibrations_in_r²SCAN": {"moving_atoms_with_all_others_held": ["H290", "H291"], "harmonic_modes_per_cm": {"start": [393, 521, 643, 1074, 1781, 2294], "top": ["891i", 450, 528, 766, 1737, 1897], "end": [150, 238, 299, 337, 477, 4341]}, "zero_point_energy_to_add_eV": {"barrier": {"H": -0.082, "D": -0.058}, "reverse_barrier": {"H": -0.029, "D": -0.02}, "reaction_energy": {"H": -0.054, "D": -0.038}}}, "rates": {"about": "Estimates as (kT/h) exp(−barrier/kT), with any zero-point term above, and with no entropy or tunnelling. They are for atoms that already lie as at that end, so the supply of a reactant isn't in them. A barrier under 0.15 eV has none, nor has a path with no top between its ends, or an end that is held or that lies over a dip. The isotope ratio is from the harmonic partition functions of the modes above. An error of 0.1 eV is a factor of 18 at 125 °C, and of 6 at 400 °C.", "forward at 125 °C": {"log10_per_second": {"HSE06": 4.2, "HISS": 2.8, "r²SCAN": 4.2}, "spread_in_decades": 1.4, "rate_over_that_with_D_for_every_moving_H": 2.2}, "forward at 400 °C": {"log10_per_second": {"HSE06": 8.0, "HISS": 7.2, "r²SCAN": 8.0}, "spread_in_decades": 0.8, "rate_over_that_with_D_for_every_moving_H": 1.7}, "reverse at 125 °C": {"log10_per_second": {"HSE06": 10.8, "HISS": 10.4, "r²SCAN": 8.5}, "spread_in_decades": 2.3, "rate_over_that_with_D_for_every_moving_H": 2.5}, "reverse at 400 °C": {"log10_per_second": {"HSE06": 11.9, "HISS": 11.6, "r²SCAN": 10.5}, "spread_in_decades": 1.4, "rate_over_that_with_D_for_every_moving_H": 2.2}}, "electrons_in_HSE06": {"gap of Si₀.₇₅Ge₀.₂₅, eV": 0.91, "start": {"iao_charges": {"H290": -0.06, "H291": -0.06, "Si6": 0.26, "Ge16": 0.05, "Si24": 0.04}, "localised orbitals over the valence edge of Si₀.₇₅Ge₀.₂₅": [{"eV": 1.02, "spin": "both", "filling": 0.0, "largest_shares": {"Ge16": 0.09, "Si6": 0.07, "Si5": 0.04, "H291": 0.04}}]}, "top": {"iao_charges": {"H290": 0.03, "H291": 0.14, "Si6": 0.15, "Ge16": -0.16, "Si24": 0.05}}, "end": {"iao_charges": {"H290": -0.01, "H291": 0.04, "Si6": 0.26, "Ge16": -0.17, "Si24": 0.05}, "localised orbitals over the valence edge of Si₀.₇₅Ge₀.₂₅": [{"eV": 0.16, "spin": "both", "filling": 0.0, "largest_shares": {"Si6": 0.39, "Si5": 0.06}}]}}, "ends_in_HSE06": {"start": [{"atom": "H290", "bonds_angstrom": {"Si6": 1.467}}, {"atom": "H291", "bonds_angstrom": {"Si6": 1.571, "Ge16": 1.735}, "bond_angles_degrees": [123.4]}, {"atom": "Si6", "bonds_angstrom": {"H290": 1.467, "H291": 1.571, "Ge9": 2.36, "Si5": 2.386}, "bond_angles_degrees": [88.8, 106.8, 111.3, 113.6, 116.3, 118.4]}, {"atom": "Ge16", "bonds_angstrom": {"H291": 1.735, "Si21": 2.358, "Si24": 2.377, "Si7": 2.378}, "bond_angles_degrees": [81.0, 106.0, 106.4, 114.5, 120.9, 121.4]}, {"atom": "Si24", "bonds_angstrom": {"Si27": 2.329, "Ge16": 2.377, "Si11": 2.378, "Ge32": 2.415}, "bond_angles_degrees": [95.4, 106.5, 111.1, 112.9, 112.9, 116.1]}], "end": [{"atom": "H290", "bonds_angstrom": {"H291": 0.748}}, {"atom": "H291", "bonds_angstrom": {"H290": 0.748}}, {"atom": "Si6", "bonds_angstrom": {"Ge16": 2.314, "Ge9": 2.345, "Si5": 2.432}, "bond_angles_degrees": [111.4, 111.9, 119.7]}, {"atom": "Ge16", "bonds_angstrom": {"Si6": 2.314, "Si7": 2.353, "Si24": 2.388, "Si21": 2.408}, "bond_angles_degrees": [82.0, 104.7, 114.4, 117.8, 118.6, 118.7]}, {"atom": "Si24", "bonds_angstrom": {"Si27": 2.331, "Si11": 2.385, "Ge16": 2.388, "Ge32": 2.402}, "bond_angles_degrees": [102.3, 105.8, 110.1, 111.5, 112.1, 114.4]}]}, "near_atoms_in_HSE06_angstrom": {"start": {"H291": [-0.48, 0.04, 0.55], "H290": [0.64, -1.13, -0.83], "Si6": [0.04, -1.44, 0.47], "Ge16": [-0.96, 0.81, 2.02], "O213": [-0.57, 0.44, -2.6], "Si7": [-1.99, 2.3, 0.48], "O117": [-2.3, 1.56, -0.92], "Si131": [-0.21, -1.01, -3.2], "O276": [1.32, -1.55, -2.87], "Ge9": [1.82, -1.99, 1.92], "Si257": [-1.7, 1.62, -2.45], "O108": [-0.81, 3.37, 0.25], "O161": [-1.37, -1.96, -2.64], "Si5": [-1.7, -3.06, 0.57], "O180": [1.65, 2.56, -2.17], "Si24": [0.76, 2.06, 3.09], "O113": [3.57, 1.46, -1.02], "Si21": [-2.21, -0.78, 3.23], "O111": [2.53, -3.12, -1.01], "Si11": [2.03, 3.38, 1.56], "O115": [-2.11, -3.7, -0.88], "Si243": [2.65, -2.47, -2.5], "Si3": [3.77, 2.29, 0.35], "Si203": [3.15, 2.03, -2.5], "Si1": [3.32, -3.0, 0.43], "O157": [3.13, 0.78, -3.51], "Si22": [0.64, -3.51, 3.28], "Si27": [1.99, 0.73, 4.55], "Ge32": [-0.73, 3.39, 4.45], "Si31": [-3.46, 0.69, 4.58]}, "top, those over 0.1 Å from the start": {"H291": [0.0, 0.0, 0.0], "H290": [0.47, -0.76, -0.6], "Si6": [0.0, -1.42, 0.75], "Ge16": [-0.83, 0.64, 1.86], "Si7": [-1.93, 2.22, 0.48], "O276": [1.3, -1.52, -2.74], "Ge9": [1.94, -2.05, 1.92]}, "end, those over 0.1 Å from the start": {"H291": [1.11, 0.35, -0.8], "H290": [1.62, -0.01, -0.38], "Si6": [-0.15, -1.29, 0.91], "Ge16": [-0.86, 0.71, 1.84], "O117": [-2.38, 1.61, -0.96], "O276": [1.3, -1.55, -2.73]}}, "run_times": ["r²SCAN relaxation in our DFT code (289 atoms): 197 s on 16 vCPUs (AMD EPYC).", "r²SCAN single point with a search for lower states in our DFT code, 6 runs (288 to 290 atoms): 210 to 1,118 s each on 32 vCPUs (AMD EPYC, Intel Xeon).", "sketches of the reaction's routes from a model of springs: 3 s on 2 vCPUs (Intel Xeon).", "searches for saddles and their ends with a learned potential, and not DFT (290 atoms): 45 s on one shared H100.", "r²SCAN single point in our DFT code, 2 runs (290 atoms): 96 to 97 s each on 16 vCPUs (AMD EPYC).", "r²SCAN relaxation of a reaction's end in our DFT code, 4 runs (290 atoms): 163 to 448 s each on 16 vCPUs (AMD EPYC, Intel Xeon).", "r²SCAN elastic band in our DFT code (290 atoms): 1,000 s on 32 vCPUs (Intel Xeon).", "r²SCAN relaxation of a reaction's end in our DFT code (288 atoms): 202 s on 32 vCPUs (AMD EPYC).", "HSE06 relaxation in our DFT code (289 atoms): 642 s on 32 vCPUs (AMD EPYC).", "HSE06 single point with a search for lower states in our DFT code, 2 runs (288 to 289 atoms): 67 to 87 s each on one H200.", "HSE06 relaxation of a reaction's end in our DFT code, 3 runs (288 to 290 atoms): 24 to 43 s each on one H200.", "HSE06 elastic band in our DFT code (290 atoms): 6,819 s on 60 vCPUs (Intel Xeon).", "HSE06 single point with a search for lower states in our DFT code, 3 runs (290 atoms): 80 to 81 s each on one H100.", "HSE06 single point with a search for lower states in our DFT code (290 atoms): 3,793 s on 60 vCPUs (Intel Xeon).", "HISS single point with a search for lower states in our DFT code, 3 runs (289 to 290 atoms): 100 to 105 s each on one H100.", "HISS single point with a search for lower states in our DFT code, 2 runs (290 atoms): 1,402 to 4,268 s each on 60 vCPUs (AMD EPYC, Intel Xeon).", "HISS single point with a search for lower states in our DFT code (288 atoms): 80 s on one H200.", "r²SCAN displacements of hydrogen in our DFT code, 3 runs (290 atoms): 525 to 884 s each on 16 vCPUs (AMD EPYC, Intel Xeon)."]}